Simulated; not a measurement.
{"formula": "SiSe2F5", "space_group": "C2/m", "property": "orbital make-up of the electronic states", "method": {"name": "r²SCAN+rVV10, with Löwdin's projections of the states", "program": "our DFT code", "known_error": "In our tests on 61 crystals, our DFT code and VASP agreed within 0.05 eV on a centre and 1 point on a share nine times in ten, but another choice of orbitals often changes a share by 10 to 60% of itself, and typically moves a centre by 0.1 eV, or by 0.3 for an early metal's d and 0.7 for a metal's p."}, "notes": ["Our DFT code projects the states on free atoms' orbitals, made orthogonal by Löwdin's method, and our own script averages over energy, so counts and shares are approximate.", "A shell's centre is the mean energy of the middle 80% of its filled states, over all its element's atoms, and its marks are the means around their 10% and 90% points. Its count includes its share of the bonds, so a formally empty shell has one too.", "Energies are from the Fermi level, and states are counted down to −12 eV. A shell may have gaps between its marks, so its centre is a mean and needn't be a level. Weight in a distant band can pull a mark far out, and the centre too.", "Densities of states are of both spins, and are converged to about 5%, except beside narrow peaks and in dips. Those at the Fermi level are averaged over about 0.1 eV, so beside a steep edge they take in its tail.", "The rest of the states lies in shells that aren't named, such as most elements' outer s, or in no orbital, as between the atoms.", "These states are calculated without spin–orbit coupling, which would split Se 4p."], "caution": "Some of these results are doubtful; see the notes after them.", "values": {"filled_shells": {"Si 3p": {"electrons_per_atom": 0.6, "centre_eV": -7.3, "lower_mark_eV": -10.1, "upper_mark_eV": -4.6}, "Se 4p": {"electrons_per_atom": 3.4, "centre_eV": -3.6, "lower_mark_eV": -6.3, "upper_mark_eV": -1.1}, "F 2p": {"electrons_per_atom": 5.6, "centre_eV": -4.81, "lower_mark_eV": -7.7, "upper_mark_eV": -2.9}}, "states_at_the_fermi_level_per_eV_per_atom": 0.11, "mean_states_per_eV_per_atom_in_ranges_from_the_fermi_level": {"−1.5 to 0 eV": 0.083, "−0.3 to 0 eV": 0.097, "0 to 0.3 eV": 0.13, "0 to 1.5 eV": 0.12}, "shares_at_the_fermi_level_percent": {"Se 4p": 95, "F 2p": 4, "the rest": 1}, "states_at_the_fermi_level_per_eV_per_atom_of_its_element": {"Si 3p": 0.001, "Se 4p": 0.41, "F 2p": 0.007}}, "structure": {"cell": {"a": 13.624, "b": 3.516, "c": 5.2, "beta": 95.26}, "sites": [["Si", "2a", 0, 0, 0], ["Se", "4i", 0.3073, 0, 0.5173], ["F", "2b", 0, 0.5, 0], ["F", "4i", 0.0548, 0, 0.2999], ["F", "4i", 0.1091, 0, 0.886]], "relaxed_in": "r²SCAN+rVV10", "starting_structure": "a calculated one from the Alexandria database"}, "ground_state": {"method": "r²SCAN+rVV10", "program": "our DFT code", "energy_above_hull_meV_per_atom": 56, "magnetic_order": "none"}, "notes_on_the_results": {"notes": ["What a shell has below the lowest energy that is counted, as in the 2s bands of N, O and F, is left out, so its count can be short. That limit may run through a band here, so the marks and centres of Si 3p may depend on it.", "Within 1.5 eV of the Fermi level the density of states, per eV and atom and averaged over about 0.1 eV, is highest (0.28) at +0.50 eV. It stays above half of that from +0.23 to +0.68 eV. Unaveraged, it is under 0.002, as in a gap or a very light band, from about −1.65 to −1.40 eV.", "The remaining notes are on the crystal's structure and ground state.", "The crystal's relaxation began in space group P-1 with 8 atoms in the primitive cell, and ended within 0.03 Å of the higher symmetry of space group C2/m.", "In our runs, under 1% of the halogen-rich crystals that began from a measured structure were metals without moments. So the real crystal may distort, split its valences or take moments, and have a gap, though HSE06 seldom opened one in such a metal's own structure."]}, "run_times": {"this_property": ["Our DFT code, r²SCAN+rVV10 single point with density of states (8 atoms, 420 k-points, 2,470-point k-mesh for the density of states): 35 s on 16 vCPUs (AMD EPYC)."]}}